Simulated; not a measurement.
{"formula": "LaCoCu", "space_group": "P2_1/c", "property": "orbital make-up of the electronic states", "method": {"name": "r²SCAN, with Löwdin's projections of the states", "program": "our DFT code", "known_error": "In our tests on 61 crystals, our DFT code and VASP agreed within 0.05 eV on a centre and 1 point on a share nine times in ten, but another choice of orbitals often changes a share by 10 to 60% of itself, and typically moves a centre by 0.1 eV, or by 0.3 for an early metal's d and 0.7 for a metal's p."}, "notes": ["Our DFT code projects the states on free atoms' orbitals, made orthogonal by Löwdin's method, and our own script averages over energy, so counts and shares are approximate.", "A shell's centre is the mean energy of the middle 80% of its filled states, over all its element's atoms, and its marks are the means around their 10% and 90% points. Its count includes its share of the bonds, so a formally empty shell has one too.", "Energies are from the Fermi level, and states are counted down to −12 eV, or −17 for La 5d. A shell may have gaps between its marks, so its centre is a mean and needn't be a level. Weight in a distant band can pull a mark far out, and the centre too.", "Densities of states are of both spins, and are converged to about 5%, except beside narrow peaks and in dips. Those at the Fermi level are averaged over about 0.1 eV, so beside a steep edge they take in its tail.", "The rest of the states lies in shells that aren't named, such as most elements' outer s, or in no orbital, as between the atoms. Most metals' empty p shells aren't projected on, so their neighbours' counts and shares take in part of that weight.", "The d shell of La is wide enough to take in part of the neighbours' states, so its weight in the filled states and at the Fermi level can be too high.", "The f shell of La is empty in the free atom, so its count is mixed in from other states, and its weight in the filled states and at the Fermi level depends much on the projection.", "The remaining notes are on the crystal's structure and ground state.", "r²SCAN puts the magnetic metals Cr, Fe and Co too low in energy beside many of their compounds, so one that has been made can seem unstable, most of all where that element is among its competing phases.", "r²SCAN can give a metal moments that are too large, or that the real one lacks, and can choose the wrong order."], "structure": {"cell": {"a": 5.927, "b": 5.499, "c": 7.59, "beta": 112.37}, "sites": [["La", "4e", 0.2061, 0.1156, 0.3805], ["Co", "4e", 0.1796, 0.602, 0.5333], ["Cu", "4e", 0.4005, 0.6015, 0.3086]], "relaxed_in": "r²SCAN", "starting_structure": "a calculated one from the Alexandria database"}, "values": {"filled_shells": {"La 5d": {"electrons_per_atom": 2.5, "centre_eV": -2.25, "lower_mark_eV": -4.4, "upper_mark_eV": -0.4}, "La 4f": {"electrons_per_atom": 0.2, "centre_eV": -1.62, "lower_mark_eV": -3.5, "upper_mark_eV": -0.3}, "Co 3d": {"electrons_per_atom": 7.8, "centre_eV": -1.95, "lower_mark_eV": -3.5, "upper_mark_eV": -0.7}, "Cu 3d": {"electrons_per_atom": 9.7, "centre_eV": -3.06, "lower_mark_eV": -3.6, "upper_mark_eV": -2.1}}, "states_at_the_fermi_level_per_eV_per_atom": 0.73, "mean_states_per_eV_per_atom_in_ranges_from_the_fermi_level": {"−1.5 to 0 eV": 1.1, "−0.3 to 0 eV": 0.82, "0 to 0.3 eV": 0.61, "0 to 1.5 eV": 0.84}, "shares_at_the_fermi_level_percent": {"Co 3d": 40, "La 5d": 32, "Cu 3d": 5, "La 4f": 4, "the rest": 20}, "states_at_the_fermi_level_per_eV_per_atom_of_its_element": {"La 5d": 0.7, "La 4f": 0.076, "Co 3d": 0.86, "Cu 3d": 0.1}}, "ground_state": {"method": "r²SCAN", "program": "our DFT code", "energy_above_hull_meV_per_atom": 146, "magnetic_order": "antiferromagnetic"}, "notes_on_the_results": {"notes": ["Within 1.5 eV of the Fermi level the density of states, per eV and atom and averaged over about 0.1 eV, is highest (1.57) at −1.25 eV. Within 1.5 eV of the Fermi level it is lowest (0.59) at +0.20 eV."]}, "run_times": {"this_property": ["Our DFT code, r²SCAN single point with density of states (12 atoms, 245 k-points, 1,440-point k-mesh for the density of states, spin-polarised): 5.9 min on 16 vCPUs (Intel Xeon)."]}}